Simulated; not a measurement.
{"formula": "Sr2ZnSn3", "space_group": "Pmm2", "property": "Mössbauer parameters", "of": {"nucleus": "119Sn"}, "method": {"name": "r²SCAN", "program": "dft", "known_error": "In our tests its isomer shifts missed 27 measured ones by 0.12 mm/s on average, and its splittings were typically a quarter off, and too large for tin(II)."}, "notes": ["The parameters are for atoms at rest. Velocities are for the γ ray of 23.87 keV. The splitting has the sign of eQVzz, for the excited level's tabulated quadrupole moment Q of −132 mb (Stone, IAEA, INDC(NDS)-0833, 2021). A site's number counts its element's sites in the structure's order.", "The isomer shift is against CaSnO₃ or SnO₂, from the density at the nucleus by a straight line that is fitted to the measured shifts of 27 sites. How well it ranks similar crystals hasn't been tested.", "Spin–orbit coupling is left out, which can move the gradients at and beside Sn. In our tests it moved some heavy elements' by next to nothing, and Bi's in Bi₂Se₃ by over half.", "Where the asymmetry is near 1, the signs and Vzz's axis say little."], "values": {"sites": {"Sn1": {"isomer_shift_mm_per_s": 1.97, "quadrupole_splitting_mm_per_s": 1.41, "Vzz_1e21_V_per_m2": -15.0, "asymmetry": 0.93, "Vzz_axis": "along b"}, "Sn2": {"isomer_shift_mm_per_s": 1.98, "quadrupole_splitting_mm_per_s": 1.29, "Vzz_1e21_V_per_m2": -15.3, "asymmetry": 0.32, "Vzz_axis": "along b"}, "Sn3": {"isomer_shift_mm_per_s": 1.88, "quadrupole_splitting_mm_per_s": -1.3, "Vzz_1e21_V_per_m2": 15.6, "asymmetry": 0.17, "Vzz_axis": "along c (towards a neighbouring Sn)"}}, "mean_isomer_shift_mm_per_s": 1.94}, "structure": {"cell": {"a": 4.707, "b": 4.8, "c": 8.081}, "sites": [["Sr", "1a", 0, 0, 0], ["Sr", "1c", 0.5, 0, 0.4881], ["Zn", "1b", 0, 0.5, 0.6722], ["Sn", "1b", 0, 0.5, 0.351], ["Sn", "1d", 0.5, 0.5, 0.1564], ["Sn", "1d", 0.5, 0.5, 0.8046]], "relaxed_in": "r²SCAN", "starting_structure": "a calculated one from the Alexandria database"}, "ground_state": {"method": "r²SCAN", "program": "dft", "energy_above_hull_meV_per_atom": 77, "magnetic_order": "none"}, "notes_on_the_results": {"notes": ["By Löwdin's projections, Sn1's valence shell holds 1.37 s and 3.08 p electrons, of which the p orbital along the axis of Vzz holds 1.21 electrons, and the two across it 0.93 each on average; Sn2's valence shell holds 1.31 s and 2.86 p electrons, of which the p orbital along the axis of Vzz holds 1.17 electrons, and the two across it 0.85 each on average; Sn3's valence shell holds 1.43 s and 3.33 p electrons, of which the p orbital along the axis of Vzz holds 0.89 electrons, and the two across it 1.22 each on average. These counts move charge from anions to cations, so they compare only between sites with like neighbours, and to about 0.03 electron. In our tests such counts followed large changes of a gradient, but not always those of about 10%. In a few test crystals an s electron was worth about +3.6 mm/s of shift, and a p electron −0.4."]}, "run_times": {"this_property": ["r²SCAN single point with electric field gradients (6 atoms, 2,184 k-points): 21 s on 16 vCPUs (Intel Xeon).", "r²SCAN single point with electric field gradients (6 atoms, 1,000 k-points): 68 s on 4 vCPUs (Intel Xeon).", "r²SCAN single point (6 atoms, 486 k-points): 57 s on 4 vCPUs (Intel Xeon).", "Together these used 14 vCPU-minutes."]}}